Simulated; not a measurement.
{"formula": "CuMnCr4Se8", "space_group": "F-43m", "property": "surface energy and work function", "of": {"face": "(1 0 0)", "terminations": ["Cu, with 2 Se at 1.21 Å beneath it as cut", "2 Se, with Cr2Se2 at 0.16 Å beneath it as cut"]}, "method": {"name": "r²SCAN on a slab", "program": "dft", "known_error": "In our r²SCAN tests on four faces of Fe and Ni, work functions were 0.25 to 1.0 eV too low, and Fe's mean surface energy matched measurement; other magnets' are untested."}, "notes": ["The slab was started in the crystal's magnetic order, and no other was tried at the face.", "The surface stress is rough: in our test on one face of a metal, it went from 0.8 to 1.9 N/m with the mesh and the thickness.", "The moments are sizes, for each element's outermost atoms, however deep those lie. Each is within a sphere whose radius is about 0.4 of its atom's shortest bond, so a change in that bond at the face changes the value by that alone.", "The cut breaks 7.2 Cr–Se (2.55 Å) and 3.6 Cu–Se (2.41 Å) bonds per nm², for the two new faces together.", "The slab's two sides differ, so its energy and stress are their means, and any pair of numbers is in the order of the terminations.", "The slab is bare and stoichiometric. A learned potential (PET-OMat) chose its cut and starting positions, from which r²SCAN relaxed it, with its middle held. A reconstruction may have been missed, and no other thickness was tried.", "The remaining notes are on the crystal's structure and ground state.", "Without a U, r²SCAN can turn an insulating sulfide or selenide with moments into a metal, as r²SCAN did GaV₄S₈ in our tests, though most such metals had no gap in HSE06 either.", "r²SCAN can give a metal moments that are too large, or that the real one lacks, and can choose the wrong order."], "caution": "Some of these results are doubtful; see the notes after them.", "structure": {"cell": {"a": 10.514}, "sites": [["Cu", "4a", 0, 0, 0], ["Mn", "4c", 0.25, 0.25, 0.25], ["Cr", "16e", 0.6271, 0.6271, 0.6271], ["Se", "16e", 0.3851, 0.3851, 0.3851], ["Se", "16e", 0.8675, 0.8675, 0.8675]], "relaxed_in": "r²SCAN", "starting_structure": "a guess, made by putting other elements into another crystal's structure, and relaxing or resizing it with learned potentials", "slab": {"atoms": 28, "thickness_A": 10.5, "surface_cell": {"a": 7.43, "b": 7.43, "gamma": 90.0}}}, "values": {"mean_surface_energy_J_per_m2": 0.57, "work_function_eV": [5.45, 5.64], "mean_tensile_surface_stress_averaged_over_directions_N_per_m": 0.4, "outer_atoms_move_out_from_slab_middle_A": [{"Cu": -2.03}, {"Se": 0.13}], "moment_within_spheres_of_topmost_atoms_μB": [{"Cr": 2.88, "Mn": 4.14}, {"Cr": 2.87, "Mn": 4.16}], "their_moment_within_spheres_in_the_crystal_μB": [{"Cr": 2.97, "Mn": 4.1}, {"Cr": 2.97, "Mn": 4.1}]}, "ground_state": {"method": "r²SCAN", "program": "dft", "energy_above_hull_meV_per_atom": 1, "magnetic_order": "ferromagnetic"}, "notes_on_the_results": {"notes": ["Relaxing forms new Cu–Se bonds of 2.64 Å in place of severed ones.", "It moves Cu atoms by up to 2.0 Å, so the values are of a face that has rearranged, and may no longer end as it was cut.", "The remaining notes are on the crystal's structure and ground state.", "The Mn ions lie on a symmetry axis and, by a rough count from the net moment, may have their d level partly filled, and no run started from a Jahn–Teller distortion that alternates from ion to ion. So r²SCAN could have missed a gap that needs such a distortion, or an order of the orbitals or charges.", "The ground state's Fermi level lies about 0.5 eV below a gap of about 0.5 eV, with 1 hole between them for every 14 atoms."]}, "run_times": {"this_property": ["The learned potential PET-OMat, first guess at the structure, which DFT may not use (14 atoms): 12 s on 4 vCPUs (AMD EPYC).", "The learned potential PET-OMat, screening and relaxations of candidate slabs, 3 runs (at most 96 atoms): from 65 s (1 face) to 3.0 min (7 faces) on 16 vCPUs (Intel Xeon), summing to 6.0 min.", "r²SCAN relaxation in a fixed cell, 5 runs (spin-polarised, cell with vacuum): from 31 s (28 atoms, 25 k-points, 4 steps) to 13 min (56 atoms, 15 k-points, 5 steps) on 16 vCPUs, summing to 29 min.", "r²SCAN single point, 10 runs (spin-polarised): from 1.7 min (28 atoms, 64 k-points, cell with vacuum) to 12 min (56 atoms, 40 k-points, cell with vacuum) on 16 vCPUs, summing to 53 min.", "Together these used 24 vCPU-hours.", "These runs were for 5 cuts of its faces together."]}}